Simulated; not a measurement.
{"formula": "Sr6Ga2Al", "space_group": "Immm", "property": "plasma frequency and Fermi velocity", "method": {"name": "r²SCAN", "program": "The DFT code and BoltzTraP2 26.3.1", "known_error": "In our tests on 28 metals, its plasma frequencies missed the measured ones by 13% in the median and were mostly too high, most of all in the magnets Fe and FeSn, at 1.7 and 2.6 times the measured."}, "notes": ["BoltzTraP2 interpolated the bands from 1000 irreducible k-points. The sums over the Fermi surface are at 300 K, without spin–orbit coupling. The plasma frequency is Drude's, unscreened. All electrons are taken to have one mean free path λ, which isn't calculated. Correlations that make electrons heavier are left out.", "These are the figures of the magnetic order that is given, and can change much with that order."], "caution": "The crystal's structure or ground state is in some doubt; see the notes after the results.", "values": {"plasma_frequency_eV": 1.99, "rms_fermi_velocity_1e5_m_per_s": 2.82, "resistivity_times_mean_free_path_1e-16_ohm_m2": 41.8, "lowest_plasma_frequency_eV": 1.45, "highest_plasma_frequency_eV": 2.58, "resistivity_times_mean_free_path_along_best_axis_1e-16_ohm_m2": 33.2, "resistivity_times_mean_free_path_along_worst_axis_1e-16_ohm_m2": 57.8, "spin_polarisation_of_current_percent": -21}, "structure": {"cell": {"a": 10.678, "b": 11.067, "c": 11.625}, "sites": [["Sr", "8l", 0, 0.3162, 0.2501], ["Sr", "8m", 0.1823, 0, 0.1632], ["Sr", "8n", 0.2738, 0.3248, 0], ["Ga", "4g", 0, 0.181, 0], ["Ga", "4i", 0, 0, 0.3931], ["Al", "2b", 0, 0.5, 0.5], ["Al", "2d", 0.5, 0, 0.5]], "relaxed_in": "r²SCAN", "starting_structure": "a calculated one from the Alexandria database"}, "ground_state": {"method": "r²SCAN", "program": "dft", "energy_above_hull_meV_per_atom": 48, "magnetic_order": "ferrimagnetic"}, "notes_on_the_results": {"notes": ["The plasma frequency is 2.58 eV along b, 1.76 along c and 1.45 along a, with a root mean square of 1.99.", "The resistivity times λ is 33.2 × 10⁻¹⁶ Ω m² along b, 41.2 along c and 57.8 along a, with a harmonic mean of 41.8.", "The mean plasma frequency is 1.25 eV for the majority spin and 1.55 eV for the minority spin, which add in squares. In these sums the two spins have 0.36 and 0.37 states per eV and atom, with root-mean-square velocities of 2.51 and 3.09 × 10⁵ m/s. With one relaxation time, the current's spin polarisation is 21%, in favour of the minority spin.", "The remaining notes are on the crystal's structure and ground state.", "DFT often gives a metal weak moments that the real one lacks, so this one's may not be real."]}, "run_times": {"this_property": ["r²SCAN single point with band energies, 10 runs (18 atoms, 144 k-points, spin-polarised): from 61 s (bands at 58 k-points) to 6.8 min (bands at 365 k-points) on 16 vCPUs, summing to 34 min.", "BoltzTraP2, band interpolation and Boltzmann transport, 5 runs (18 atoms): from 3 s (23 bands, 145 irreducible k-points) to 10 s (23 bands, 1,000 irreducible k-points) on 4 vCPUs (AMD EPYC), summing to 26 s.", "Together these used 9.1 vCPU-hours."]}}